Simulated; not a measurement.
{"formula": "Sc4CP", "space_group": "C2/c", "property": "Bader charges", "method": {"name": "r²SCAN, with Bader's analysis of the density", "program": "our DFT code", "known_error": "In our tests on over 100 crystals, our DFT code's and VASP's mean charges of an element differed by 0.01 e in the median, and by about 0.3 e at most, in perchlorates, where our DFT code's match a calculation with all the electrons."}, "notes": ["Sites are numbered by element in the order of the structure's list, and are given only where an element's atoms differ by 0.05 e or more.", "A Bader charge is not an oxidation state: in a salt it's usually smaller, and in an alloy it also counts how the atoms share the space.", "Our own script averages the atoms' charges, and gives any maximum of the density on a bond between two like atoms of a non-metal or metalloid to those atoms.", "Electrons between the atoms, as in an electride, count as an atom's unless the density has a maximum there."], "caution": "The crystal's structure or ground state is in some doubt; see the notes after the results.", "structure": {"cell": {"a": 7.173, "b": 13.393, "c": 5.941, "beta": 124.91}, "sites": [["Sc", "8f", 0.1934, 0.1911, 0.2163], ["Sc", "8f", 0.2259, 0.0537, 0.7187], ["C", "4e", 0, 0.0645, 0.25], ["P", "4e", 0, 0.5837, 0.25]], "relaxed_in": "r²SCAN", "starting_structure": "a calculated one from the Alexandria database"}, "values": {"mean_charges_e": {"Sc": 1.16, "C": -2.52, "P": -2.12}, "charges_of_unlike_sites_e": {"Sc1": 0.82, "Sc2": 1.5}, "mean_basin_volumes_Å3": {"Sc": 16.5, "C": 21.0, "P": 30.0}}, "ground_state": {"method": "r²SCAN", "program": "our DFT code", "energy_above_hull_meV_per_atom": 90, "magnetic_order": "ferromagnetic", "kind_of_order_is_decided_in_this_method": false}, "notes_on_the_results": {"notes": ["The remaining notes are on the crystal's structure and ground state.", "The magnetic order is undecided, since the lowest states are too close to rank with confidence. DFT often gives a metal weak moments that the real one lacks, so this one's may not be real."]}, "run_times": {"this_property": ["Our DFT code, r²SCAN single point with Bader charges (12 atoms, 384 k-points, spin-polarised): 1.8 min on 16 vCPUs (Intel Xeon)."]}}